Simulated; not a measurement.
{"formula": "GaAs", "space_group": "F-43m", "property": "point defect", "of": {"defect": "La on Ga's site"}, "method": {"name": "DD-RSH-CAM supercell at one k-point, with the atoms relaxed from where r²SCAN left them after a search in PBEsol, and corrected for its size", "program": "VASP 6.6.1, with our DFT code for the band gap and the permittivities, and pydefect 0.10.1 for the correction", "known_error": "This sort of defect wasn't checked systematically, but donors' levels deeper than 0.1 eV were 0.4 eV from measured ones on average, and anion vacancies' 0.2 eV; those tests had no relaxation in the hybrid. This method failed a later check on impurities of many sorts, though it would have passed without the cases in Ge. It missed 6 of 24 measured levels, and we allowed at most a fifth. With each missed one put at a band edge, it was off by 19% of the gap on average, and a guess of mid-gap by 28%. That leaves out 82 more, which it hadn't settled or hadn't been run for. Of the 17 in hosts other than Ge it missed 3, and was off by 14%, against that guess's 25%."}, "notes": ["An electron that might trap itself beside it wasn't sought. This La has no valence electron left to give once the defect's charge is 0, so at +2 the further holes are on the host's atoms. Only the nearest neighbours are listed, so longer bonds may be left out."], "caution": "Some of these results are doubtful; see the notes after them.", "structure": {"cell": {"a": 5.666}, "sites": [["Ga", "4a", 0, 0, 0], ["As", "4c", 0.25, 0.25, 0.25]], "relaxed_in": "r²SCAN", "starting_structure": "a measured one from the Crystallography Open Database"}, "values": {"stable_charges": null, "transition_levels": null}, "ground_state": {"method": "r²SCAN", "program": "our DFT code", "energy_above_hull_meV_per_atom": 0, "magnetic_order": "none"}, "notes_on_the_results": {"notes": ["Charges from +2 to −4 were calculated, in a supercell of 54 atoms whose images lie 12.0 Å apart. There, at one mean-value k-point, away from Γ, VASP relaxed 23 defect structures with PBEsol, and then, with r²SCAN, the best at each charge that the defect held. A relaxation stops, often at its first step in the second functional, once it is predicted to gain under 4 meV more in the first or 8 meV in the second, and that gain is counted. One that runs out of steps may have up to 50 meV left. The size correction (after Kumagai and Oba) uses a static permittivity of 13.6.", "The defect's levels aren't settled, since the search for a trapped hole found only one that has at most a quarter of its orbital on any one atom, and whose depth this method can't give. Such a carrier can still be a small polaron that one atom shares with its neighbours. By r²SCAN or r²SCAN+rVV10, with the self-interaction taken out, most that we examined had over two thirds of their orbital on seven atoms. What follows is what came out all the same, and none of it is settled.", "VASP then relaxed the perfect cell and seven of the defect's structures in DD-RSH-CAM, on the same lattice. The perfect cell's atoms hardly moved. The valence-band top is the perfect cell's highest level, moved by r²SCAN's step from its k-point to the true top, and the gap of 1.5 eV is DD-RSH-CAM's by our DFT code. DD-RSH-CAM's share of exact exchange falls from 100% at short range to 9% at long range, which is the inverse of the crystal's electronic permittivity, and is half way between at 0.4 Å.", "As the Fermi level rises through the gap, the defect's charge goes from +2 to +1, then 0. (+2/+1) lies 0.41 eV above the valence-band top and 1.12 eV below the conduction-band bottom. (+1/0) lies 0.42 eV above the valence-band top and 1.11 eV below the conduction-band bottom.", "Counting from the valence-band top, the study from r²SCAN's energies, in HSE06's gap of 1.4 eV, has (+2/+1) at 0.21 eV; (+1/0) at 0.47 eV. That puts (+2/+1) 1.14 eV and (+1/0) 0.88 eV below HSE06's conduction-band bottom.", "At a charge of 0, it has 4 As at 2.74 to 3.10 Å and 2 Ga at 3.31 Å, where Ga had 4 As at 2.45 Å, and lies 1.1 Å off the site. At a charge of +1, with one unpaired electron and 63% of the atoms' spin on two As and one La, it has 4 As at 2.81 to 2.94 Å, where Ga had 4 As at 2.45 Å, and lies 1.0 Å off the site, and 2 As atoms have moved 0.8 Å away from the defect's site. At a charge of +2, it has 6 As at 2.86 to 3.43 Å and 2 Ga at 3.48 Å, where Ga had 4 As at 2.45 Å, and lies 1.2 Å off the site, and 2 As atoms have moved 0.8 to 0.9 Å away from the defect's site.", "The defect's own relaxation in DD-RSH-CAM gained 0.01 eV at +2, 0.02 eV at +1, 0.16 eV at 0, 0.01 eV at −1, 0.01 eV at −2, 0.02 eV at −3 and 0.03 eV at −4.", "At a charge of +1 the defect can capture an electron from the conduction-band bottom, which frees 1.11 eV. Its luminescence isn't settled, since its levels aren't, so these numbers are only for information. The atoms then move, by 13.5 amu^½ Å in mass-weighted distance, and give 0.45 eV to phonons, so the emission peaks at 0.65 eV. By the forces that set off that motion, the phonons' mean energy is 16 meV, and so the Huang–Rhys factor is 29. That makes the band 0.20 eV wide at half its height in the cold, and 0.37 eV at 300 K. The two states' parabolas cross 0.24 eV up, which is the classical barrier to capture without light. Any error in DD-RSH-CAM's gap passes into these energies.", "At a charge of −4 at least one starting structure didn't settle, or rearranged the whole cell, and is left out. Where La has a partly filled d or f shell, its levels are less sure, since its starting structures and spins come from semilocal functionals, and a hybrid too can misplace such a shell.", "No functional gave this defect settled charges or levels, so there are none to compare.", "Across a series of dopants on Ga's site in this crystal, r²SCAN, HSE06 and DD-RSH-CAM mostly agree on the trend of the levels that all three give as values. Among 19 dopants, 142 pairs of those levels have the same charges and lie at least 5% of the gap apart in some functional, and all three put 128 of these pairs in the same order. That leaves out any level that one of them doesn't settle, on which they may agree less. On whether a dopant can turn positive, negative, both or neither anywhere in the gap, they agree for 26 of the 29 whose stable charges all three give.", "The remaining notes are on the crystal's structure and ground state.", "At its size, the gap in r²SCAN is typically 20 to 40% too narrow, by our tests, and can be under half the real one."]}, "run_times": {"this_property": ["Our DFT code, r²SCAN DFPT permittivity and Born charges with their ground state (2 atoms, 8×8×8 k-mesh, further k-points of its own for the field's response): 8 s on 4 vCPUs (Intel Xeon).", "Our DFT code, RPA@r²SCAN dielectric matrix at one q-point with its ground state (2 atoms, 2×2×2 k-mesh, 408 empty bands, 150 eV screening cutoff): 3 s on 4 vCPUs (Intel Xeon).", "Our DFT code, DD-RSH-CAM single point (2 atoms, 7×7×7 k-mesh): 7 s on 16 vCPUs (Intel Xeon).", "Our DFT code, DD-RSH-CAM's screened stand-in single point with band energies (2 atoms, 7×7×7 k-mesh, bands at 1 k-point): 9 s on 16 vCPUs (Intel Xeon).", "Our DFT code, r²SCAN single point (2 atoms, 6×6×6 k-mesh): 3 s on 4 vCPUs (AMD EPYC).", "Our DFT code, HSE06 single point with band energies (2 atoms, 7×7×7 k-mesh, bands at 1 k-point): 8 s on 16 vCPUs (AMD EPYC).", "Our DFT code, r²SCAN single point with band energies (2 atoms, 7×7×7 k-mesh, bands at 4 k-points): 4 s on 4 vCPUs (AMD EPYC).", "Our DFT code, r²SCAN DFPT Γ-point phonons, permittivity and Born charges with their ground state (2 atoms, 8×8×8 k-mesh, further k-points of its own for the field's response): 16 s on 4 vCPUs (Intel Xeon).", "pydefect, finite-size charge corrections, 37 runs: 2 to 4 s each on 4 vCPUs (AMD EPYC), summing to 1.7 min.", "Its runs, timed or not, include those on the perfect crystal, and the semilocal search for the defect's structures."]}}